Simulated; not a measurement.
{"material": "amorphous Ti₀.₉Sc₀.₁O₁.₉₅ on Ge", "family": "amorphous insulators on silicon, germanium and other cubic channels", "design": {"channel": "Ge", "host": "Ti", "guest": "Sc", "share": 0.1, "nitrogen": 0}, "what": "one cell of amorphous Ti₀.₉Sc₀.₁O₁.₉₅", "formula": "Sc4Ti32O70", "method": "Quenched from the melt with the learned potential PET-MAD, which also gave the vibrations, and relaxed with its cell in r²SCAN (our DFT code). The gap with vibrations is from one snapshot, so its difference from the gap at rest is noisy. A gap is at Γ. It passes over one filled level for every 20 anions, and up to as many empty ones that are spread over fewer than ten atoms. The number of empty levels that are passed over is 1 in r²SCAN, 1 in HSE06, and in dielectric-dependent PBE0 1 at rest and 2 in the snapshot. So those four gaps may not all end on the same level. With 1 empty level passed over in each, and the same filled ones, the gaps would be 3.41, 4.62, 5.16 and 4.94 eV. Our DFT code is version 0.2.0, and VASP is version 6.6.1, in our patched build r10. PET-MAD gives forces in two ways, as the gradient of its energy and by a quicker direct prediction, which needn't agree with it. This cell was quenched with the gradient, and the glasses in the method's own check against measurements with the direct forces. The optical permittivity is from r²SCAN in VASP.", "check_against_measurements": {"summary": "This method failed its check, against internal photoemission from one group on 12 channels and photoemission from seven groups on silicon. Between channels, a change in the insulator's conduction edge over the channel's valence edge was 0.68 eV off (root mean square), where 0.5 was allowed and predicting no change gives 0.70. A change of insulator was 0.69 eV off for electrons, against 0.64, and 0.87 for holes, against 0.92. Without silica, both were about twice as far off as predicting no change. Against internal photoemission, the conduction edges of insulators other than silica lay 0.5 eV too low on silicon, on average, and 0.5 eV too high on germanium. Barriers for holes were 0.7 eV too high on average, and Al₂O₃'s and HfO₂'s on silicon 0.9 to 2.3 eV too high. Nine of the alloy channels weren't compared, SiGe among them. The channel's gap, which the barrier for electrons subtracts, is unchecked, as are the density, the permittivity and the bonds.", "properties": {}}, "caveats": ["By our own rule, a cell is partly crystallised if its cations' strongest Bragg peak is over half a perfect crystal's. Glassy ones have 0.15 to 0.4 of it, and some lie between.", "The hybrid's gaps of these glasses can miss those of real films by about 2 eV either way. Silica's is 9.9 eV against a measured 8.9 (Afanas'ev and Stesmans, 2000)."], "quench_ps": 14.7, "partly_crystallised": false, "density_g_cm3": 3.272, "optical_permittivity_zz": 4.412, "gap_ev": {"r2scan": 3.409, "hse06": 4.621, "dielectric_dependent_pbe0": 5.164, "dielectric_dependent_pbe0_with_vibrations": 5.014}, "cations": {"Sc": {"anions_around": 6.0, "median_bond_angstrom": 2.165}, "Ti": {"anions_around": 5.188, "median_bond_angstrom": 1.895}}, "largest_force_left_ev_angstrom": 0.038, "structure_from_learned_potential": {"lattice_angstrom": [[11.31, 0.0, 0.0], [0.0, 11.31, 0.0], [0.0, 0.0, 11.31]], "sites_fractional": [["O", 0.071, 0.6488, 0.3068], ["O", 0.452, 0.2882, 0.1396], ["O", 0.1123, 0.6858, 0.0749], ["O", 0.415, 0.0991, 0.7393], ["O", 0.1985, 0.4802, 0.5446], ["O", 0.994, 0.4906, 0.6378], ["Ti", 0.7814, 0.4414, 0.4445], ["Ti", 0.5718, 0.5703, 0.3814], ["Ti", 0.8038, 0.7305, 0.9087], ["O", 0.5682, 0.4872, 0.7594], ["Ti", 0.9444, 0.1683, 0.343], ["O", 0.8815, 0.0428, 0.2727], ["O", 0.1098, 0.1303, 0.0869], ["Ti", 0.3078, 0.7241, 0.101], ["Ti", 0.1303, 0.9694, 0.0891], ["O", 0.0313, 0.9268, 0.9762], ["Ti", 0.4616, 0.1207, 0.1599], ["O", 0.106, 0.1388, 0.3439], ["O", 0.2556, 0.4468, 0.8276], ["O", 0.2879, 0.7552, 0.2586], ["Ti", 0.8009, 0.2112, 0.5731], ["Ti", 0.0537, 0.9202, 0.816], ["Ti", 0.5914, 0.3443, 0.239], ["O", 0.7239, 0.868, 0.6283], ["O", 0.766, 0.3737, 0.6134], ["O", 0.9656, 0.9526, 0.6672], ["Ti", 0.0265, 0.1214, 0.6584], ["O", 0.9109, 0.5121, 0.4076], ["O", 0.3059, 0.5508, 0.1214], ["O", 0.01, 0.4822, 0.0857], ["Sc", 0.2886, 0.1829, 0.6588], ["O", 0.1257, 0.2805, 0.688], ["O", 0.8316, 0.5757, 0.7964], ["O", 0.1012, 0.0744, 0.7935], ["Ti", 0.2404, 0.0853, 0.4031], ["O", 0.0382, 0.502, 0.8575], ["Ti", 0.0545, 0.2802, 0.0988], ["O", 0.5174, 0.8011, 0.5976], ["O", 0.2918, 0.3621, 0.3337], ["Sc", 0.4416, 0.9059, 0.9775], ["O", 0.2463, 0.9312, 0.4116], ["O", 0.4881, 0.4754, 0.2443], ["O", 0.3472, 0.0873, 0.2555], ["Ti", 0.411, 0.434, 0.7674], ["Ti", 0.4886, 0.1538, 0.8668], ["Ti", 0.769, 0.2489, 0.9968], ["Sc", 0.1748, 0.519, 0.9937], ["O", 0.2708, 0.8932, 0.0491], ["O", 0.3709, 0.6077, 0.696], ["O", 0.2057, 0.3556, 0.0862], ["Ti", 0.9096, 0.8837, 0.3014], ["O", 0.6958, 0.3221, 0.1165], ["Ti", 0.2907, 0.7267, 0.7923], ["Ti", 0.9933, 0.6402, 0.1629], ["O", 0.4085, 0.0956, 0.9945], ["O", 0.2763, 0.6625, 0.9308], ["O", 0.5815, 0.7264, 0.369], ["O", 0.8877, 0.7634, 0.2015], ["O", 0.5372, 0.3276, 0.4203], ["O", 0.4273, 0.8149, 0.8164], ["O", 0.2024, 0.7096, 0.4878], ["O", 0.5454, 0.9795, 0.4295], ["Ti", 0.337, 0.4049, 0.183], ["Ti", 0.9042, 0.4742, 0.9466], ["O", 0.1467, 0.6407, 0.7114], ["O", 0.9332, 0.3038, 0.9838], ["O", 0.6506, 0.1675, 0.9122], ["O", 0.9432, 0.7706, 0.8247], ["O", 0.0019, 0.8539, 0.4339], ["O", 0.5809, 0.1695, 0.2781], ["Ti", 0.3017, 0.6035, 0.5504], ["Ti", 0.1331, 0.436, 0.7042], ["O", 0.5855, 0.9645, 0.8609], ["O", 0.3771, 0.1776, 0.4837], ["O", 0.6629, 0.7273, 0.8241], ["O", 0.7846, 0.8673, 0.4188], ["O", 0.4206, 0.5345, 0.4616], ["O", 0.4474, 0.3093, 0.8603], ["Ti", 0.5847, 0.8375, 0.7438], ["O", 0.7724, 0.8657, 0.9836], ["O", 0.8869, 0.1906, 0.7092], ["Ti", 0.6184, 0.8442, 0.4793], ["O", 0.7634, 0.3854, 0.8804], ["Ti", 0.7216, 0.4631, 0.7447], ["O", 0.9717, 0.2851, 0.2302], ["O", 0.5713, 0.9931, 0.101], ["O", 0.081, 0.8992, 0.2285], ["O", 0.3731, 0.3516, 0.6324], ["O", 0.6683, 0.5517, 0.5068], ["Ti", 0.3897, 0.362, 0.4608], ["Ti", 0.8821, 0.8561, 0.5604], ["Ti", 0.9872, 0.6353, 0.7327], ["Ti", 0.1689, 0.8047, 0.3468], ["O", 0.931, 0.1207, 0.508], ["Sc", 0.0441, 0.5931, 0.4797], ["O", 0.1729, 0.0993, 0.5613], ["O", 0.8174, 0.278, 0.4149], ["O", 0.8093, 0.1033, 0.0481], ["O", 0.8479, 0.6151, 0.0192], ["O", 0.1894, 0.8534, 0.7814], ["O", 0.4543, 0.7584, 0.0692], ["Ti", 0.5427, 0.1372, 0.4394], ["O", 0.9329, 0.7036, 0.5904], ["Ti", 0.692, 0.0058, 0.9944], ["O", 0.653, 0.1478, 0.5558], ["O", 0.6918, 0.4662, 0.3058]]}, "structure_after_r2scan": {"lattice_angstrom": [[10.961, 0.188, 0.228], [0.188, 11.568, -0.15], [0.228, -0.15, 11.344]], "sites_fractional": [["O", 0.0475, 0.6576, 0.3098], ["O", 0.4562, 0.2895, 0.1401], ["O", 0.1108, 0.6851, 0.078], ["O", 0.412, 0.0927, 0.7407], ["O", 0.2062, 0.4697, 0.5446], ["O", 0.9945, 0.4891, 0.6387], ["Ti", 0.7777, 0.4315, 0.4431], ["Ti", 0.569, 0.5712, 0.3834], ["Ti", 0.7964, 0.7332, 0.9039], ["O", 0.5694, 0.4886, 0.7726], ["Ti", 0.9409, 0.167, 0.3424], ["O", 0.8742, 0.044, 0.275], ["O", 0.1203, 0.1213, 0.083], ["Ti", 0.3159, 0.7165, 0.097], ["Ti", 0.1293, 0.9623, 0.0895], ["O", 0.033, 0.9177, 0.9769], ["Ti", 0.4675, 0.1253, 0.1597], ["O", 0.1076, 0.1275, 0.344], ["O", 0.2578, 0.4492, 0.8286], ["O", 0.2847, 0.7425, 0.2549], ["Ti", 0.7929, 0.2116, 0.5765], ["Ti", 0.0473, 0.9167, 0.8153], ["Ti", 0.5954, 0.3443, 0.241], ["O", 0.7185, 0.874, 0.6283], ["O", 0.7643, 0.3733, 0.613], ["O", 0.959, 0.9524, 0.667], ["Ti", 0.0187, 0.113, 0.6632], ["O", 0.9202, 0.4819, 0.4082], ["O", 0.3131, 0.5467, 0.1114], ["O", 0.0008, 0.4935, 0.09], ["Sc", 0.2933, 0.1827, 0.6561], ["O", 0.1263, 0.2789, 0.6965], ["O", 0.8257, 0.5825, 0.7908], ["O", 0.0872, 0.0694, 0.7988], ["Ti", 0.2428, 0.0773, 0.4069], ["O", 0.0371, 0.5083, 0.8584], ["Ti", 0.064, 0.2696, 0.0967], ["O", 0.5044, 0.8234, 0.602], ["O", 0.2847, 0.3698, 0.3326], ["Sc", 0.4519, 0.9046, 0.991], ["O", 0.2522, 0.924, 0.4087], ["O", 0.4872, 0.4756, 0.2468], ["O", 0.3548, 0.0867, 0.2597], ["Ti", 0.4177, 0.421, 0.7734], ["Ti", 0.4892, 0.1405, 0.867], ["Ti", 0.7805, 0.2505, 0.9892], ["Sc", 0.1753, 0.5214, 0.9944], ["O", 0.2757, 0.8858, 0.0523], ["O", 0.3843, 0.6229, 0.6938], ["O", 0.2051, 0.3581, 0.0869], ["Ti", 0.9067, 0.8892, 0.2996], ["O", 0.7066, 0.3212, 0.1151], ["Ti", 0.3021, 0.7319, 0.7958], ["Ti", 0.9813, 0.6499, 0.1618], ["O", 0.407, 0.0943, 0.9995], ["O", 0.2792, 0.6622, 0.9296], ["O", 0.5764, 0.7253, 0.3784], ["O", 0.8742, 0.7794, 0.1937], ["O", 0.5336, 0.3302, 0.4187], ["O", 0.4253, 0.829, 0.8288], ["O", 0.1959, 0.699, 0.4805], ["O", 0.5466, 0.9863, 0.4241], ["Ti", 0.3384, 0.4072, 0.1831], ["Ti", 0.9044, 0.4798, 0.9549], ["O", 0.1553, 0.6317, 0.703], ["O", 0.9468, 0.3087, 0.9849], ["O", 0.6539, 0.1707, 0.9168], ["O", 0.9408, 0.7688, 0.8169], ["O", 0.0031, 0.8673, 0.4358], ["O", 0.5881, 0.1733, 0.2739], ["Ti", 0.2896, 0.6056, 0.5662], ["Ti", 0.1353, 0.4309, 0.7065], ["O", 0.587, 0.977, 0.8611], ["O", 0.3724, 0.18, 0.4808], ["O", 0.6556, 0.74, 0.8215], ["O", 0.7832, 0.8625, 0.4217], ["O", 0.4163, 0.5352, 0.4667], ["O", 0.4496, 0.2979, 0.8571], ["Ti", 0.5834, 0.8529, 0.7416], ["O", 0.7761, 0.8739, 0.973], ["O", 0.8722, 0.1875, 0.7144], ["Ti", 0.6101, 0.8503, 0.4787], ["O", 0.7734, 0.39, 0.8825], ["Ti", 0.7275, 0.4634, 0.7493], ["O", 0.9759, 0.2773, 0.2305], ["O", 0.5813, 0.9988, 0.1023], ["O", 0.0803, 0.8954, 0.2295], ["O", 0.3778, 0.3485, 0.6347], ["O", 0.6652, 0.5489, 0.5059], ["Ti", 0.3786, 0.3731, 0.4623], ["Ti", 0.8847, 0.8527, 0.5582], ["Ti", 0.9868, 0.634, 0.7237], ["Ti", 0.1679, 0.8036, 0.352], ["O", 0.9317, 0.1279, 0.5095], ["Sc", 0.0449, 0.5777, 0.4679], ["O", 0.173, 0.0948, 0.5663], ["O", 0.8029, 0.2693, 0.4117], ["O", 0.8272, 0.1069, 0.0355], ["O", 0.8378, 0.6234, 0.0155], ["O", 0.1849, 0.847, 0.7682], ["O", 0.4667, 0.7541, 0.069], ["Ti", 0.542, 0.1422, 0.4336], ["O", 0.9393, 0.7, 0.5806], ["Ti", 0.7032, 0.0164, 0.9901], ["O", 0.6424, 0.1527, 0.5582], ["O", 0.6955, 0.4641, 0.304]]}, "run_times": ["r²SCAN and HSE06 on the channel's crystal in our DFT code (8 atoms): 44 s on 16 vCPUs (Intel Xeon).", "melt and quench of the insulator on the channel with PET-MAD, 10 runs (231 atoms): 574 to 2,072 s each on 16 vCPUs (AMD EPYC, Intel Xeon).", "r²SCAN relaxation of the stack in our DFT code, 10 runs (231 atoms): 263 to 1,031 s each on 16 vCPUs (AMD EPYC, Intel Xeon).", "melt, quench and vibrations of the glass with PET-MAD, on its energy's gradient, 6 runs (106 atoms): 3,785 to 3,989 s each on 4 vCPUs (AMD EPYC).", "r²SCAN relaxation of the glass in our DFT code, 6 runs (106 atoms): 157 to 917 s each on 16 vCPUs (AMD EPYC, Intel Xeon).", "levels of the glass in our DFT code, once with HSE06 and twice with dielectric-dependent PBE0, 6 runs (106 atoms): 268 to 999 s each on 16 vCPUs (AMD EPYC, Intel Xeon)."]}